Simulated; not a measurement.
{"formula": "Na3Sc3GeO8", "space_group": "R-3m", "property": "effective masses", "method": {"name": "r²SCAN without spin–orbit coupling or phonons, as the bare bands' conductivity masses, averaged over each edge's carriers at 300 K", "program": "The DFT code and BoltzTraP2 26.3.1", "known_error": "We have no test on bands as narrow as its holes', whose masses depend strongly on the functional, and whose real carriers often hop as small polarons, while in our tests the electrons' masses of 12 semiconductors were 8% off HSE06's."}, "notes": ["A carrier's mass is the harmonic mean over directions.", "The distance to the next band is the least at one k-point, among the states within 0.1 eV of the edge.", "Coordinates of k are in the reciprocal axes of the conventional cell.", "The remaining notes are on the crystal's structure and ground state.", "The gap in r²SCAN is typically 20 to 30% too narrow, by our tests."], "values": {"electron_mass_mₑ": 0.57, "electron_masses_by_direction_mₑ": {"in the ab plane": 0.44, "along c": 1.4}, "electron_density_of_states_mass_mₑ": 0.63, "effective_density_of_conduction_states_at_300_K_per_cm3": 1.2e+19, "conduction_bottom_at": "Γ", "distance_to_the_next_conduction_band_eV": 1.39, "hole_mass_mₑ": 3.3, "hole_masses_by_direction_mₑ": {"in the ab plane": 2.9, "along c": 4.8}, "hole_density_of_states_mass_mₑ": 13, "effective_density_of_valence_states_at_300_K_per_cm3": 1.2e+21, "valence_top_at": "near k = (0.25, 0.25, 0)", "distance_to_the_next_valence_band_eV": 0.0}, "structure": {"cell": {"a": 6.191, "c": 16.297}, "sites": [["Na", "9d", 0.5, 0, 0.5], ["Sc", "9e", 0.5, 0, 0], ["Ge", "3a", 0, 0, 0], ["O", "6c", 0, 0, 0.2669], ["O", "18h", 0.1524, 0.8476, 0.0639]], "relaxed_in": "r²SCAN", "starting_structure": "a calculated one from the Alexandria database"}, "ground_state": {"method": "r²SCAN", "program": "dft", "energy_above_hull_meV_per_atom": 51, "magnetic_order": "none"}, "run_times": {"this_property": ["r²SCAN single point with band energies, 3 runs (15 atoms, 4×4×4 k-mesh): from 8 s (bands at 1 k-point) to 15 s (bands at 44 k-points) on 4 vCPUs (Intel Xeon), summing to 34 s.", "r²SCAN single point with band energies, 4 runs (15 atoms, 4×4×4 k-mesh): from 9 s (bands at 252 k-points) to 22 s (bands at 320 k-points) on 16 vCPUs (Intel Xeon), summing to 58 s.", "BoltzTraP2, band interpolation and Boltzmann transport (15 atoms, 6 bands, 555 irreducible k-points): 27 s on 4 vCPUs (AMD EPYC).", "Together these used 20 vCPU-minutes."]}}